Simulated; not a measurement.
{"material": "amorphous SiO₂/largely crystalline HfO₂ with an oxide layer of 75% Ba and 25% Po", "family": "dipole layers between amorphous silica and largely crystalline hafnia", "design": {"dopant": "Ba", "codopant": "Po", "share": 25}, "added_cations_1e14_per_cm2": {"Ba": 5.44, "Po": 1.81}, "method": "Learned potentials made this structure. NEP89 quenched the two films, and PET-MAD relaxed them, and then, with every mass set to 25 u, melted the middle of the stack at 5000 K, held it at 3200 K for 4.5 ps, cooled it to 1400 K in 9 ps and then to 100 K, and relaxed it. r²SCAN at 500 eV (PAW, Γ point, dipole correction) then relaxed it for up to 12 steps, towards 0.12 eV/Å. Atoms tagged 0 stayed where the potentials put them, and those tagged 2 moved as one body. The undoped stacks' and crystalline oxides' values were calculated beforehand in the DFT code, with the same PAW files. A threshold shift is the vacuum step of a blank, which is the same stack with a layer of HfO₂, less this stack's.", "check_against_measurements": "This method missed its check: for six elements, differences between mean shifts were 0.32 V off, where 0.25 was allowed and predicting no change gives 0.44. That supports a large change's direction, and not its size. The other quantities are unchecked. No measured shift was compared for Ba. No measured shift was compared for Po.", "limits": "There is no silicon channel, gate metal or fixed charge, and the layer was put at the interface by hand. The potentials have no explicit long-range electrostatics. PET-MAD's energies favour large dipoles more than r²SCAN's do, so it probably exaggerates differences between layers. The slab's free faces can set its gap. The melt's height is fixed by an assumed volume for each oxide, which the added thickness mostly repeats.", "note": "This is one small glass. Its step scatters from glass to glass by 0.6 to 1.2 V, depending on the layer, so only the mean of many is a prediction. A state's shares are as the DFT code divides it among the atoms, and another division would give other shares.", "zero_of_the_shifts": "The blank only adds HfO₂ to HfO₂, which should shift nothing, yet its vacuum step lies 0.26 ± 0.05 V from that of the stack with no layer, for an unknown cause. So the zero of these shifts is unsure by about that much, and those from the blank were mostly more negative than the measured ones.", "threshold_shift_of_all_cells_V": {"mean": -1.208, "standard_error": 0.083, "cells": 128, "mean_from_the_stack_with_no_layer": -0.944}, "r2SCAN": {"vacuum_step_hafnia_less_silica_eV": -0.721, "slab_gap_eV": 2.996, "highest_filled_state_shares": {"O": 0.95, "Si": 0.0, "Hf": 0.05, "Ba": 0.0, "Po": 0.0}, "lowest_empty_state_shares": {"O": 0.45, "Si": 0.02, "Hf": 0.03, "Ba": 0.07, "Po": 0.43}, "threshold_shift_V": -0.45, "largest_force_left_eV_per_angstrom": 0.443, "dopants": {"Ba": {"effective_coordination_number": 5.3, "oxygen_bond_angstrom": 2.654, "share_of_its_oxygens_on_Si": 0.42, "share_of_its_oxygens_on_Hf": 0.5}, "Po": {"effective_coordination_number": 3.73, "oxygen_bond_angstrom": 2.069, "share_of_its_oxygens_on_Si": 0.5, "share_of_its_oxygens_on_Hf": 0.25}}, "Si_O_Si_bridges": 45, "oxygens_on_one_Si": 7, "O_O_bonds": 0}, "structure_from_the_learned_potentials": {"cell_angstrom": [10.5, 10.5, 30.0], "elements": "O O O O O Si Si O O O O O O O Si O O Si O O O Si Si Si Si O O Si O O O Si O Si O O O O O O O Si O O O Si O Si O O Si Si O O Si O Si O O Si Si O O O Si O Si O O Si O Si Hf Hf Hf Hf Hf O O O O Hf O O Hf O Hf Hf Hf O O O O Hf O Hf O O O O O O O O O O O O O O O Hf Hf O Hf O Hf O O O Hf O Hf O O O O Hf O Hf O Hf Hf Hf O O O O O O O O O Hf O Ba O Ba O Ba Ba O Ba O Po Po O O Ba O O O", "tags": "111011110011111000011110100010110000011011011000010000010010110001100001212121212122212122111222111222212211211212212212111122111111212212212211111111111111111111", "positions_angstrom": [[4.524, 6.785, 14.348], [2.065, 7.394, 10.529], [2.231, 4.784, 10.226], [6.349, 4.383, 5.952], [7.058, 8.93, 9.566], [4.889, 8.113, 13.535], [2.73, 6.021, 11.215], [4.305, 6.138, 11.073], [3.03, 7.819, 6.305], [0.044, 4.913, 8.683], [10.418, 0.425, 10.001], [9.904, 0.258, 14.756], [3.527, 9.029, 13.23], [6.298, 5.017, 11.901], [2.703, 10.062, 12.318], [4.617, 9.996, 6.473], [5.6, 1.878, 5.959], [1.66, 4.864, 8.739], [2.139, 3.711, 7.707], [1.964, 5.913, 12.623], [8.17, 9.525, 12.188], [5.637, 3.544, 11.799], [2.446, 8.676, 9.6], [7.954, 4.515, 6.217], [5.988, 6.508, 11.159], [3.749, 8.804, 8.654], [10.024, 2.492, 7.638], [2.183, 3.877, 6.086], [7.957, 9.935, 16.804], [4.959, 3.397, 8.032], [3.33, 1.062, 12.422], [0.369, 0.895, 13.601], [3.728, 3.622, 5.656], [8.817, 10.15, 6.353], [9.662, 0.844, 5.621], [1.021, 2.878, 5.491], [1.15, 9.013, 8.651], [6.056, 2.808, 10.41], [6.189, 6.536, 9.498], [2.187, 6.271, 8.144], [7.746, 7.023, 11.348], [3.063, 2.236, 11.276], [5.723, 0.973, 8.431], [9.511, 8.509, 10.186], [1.182, 10.072, 12.946], [6.803, 7.678, 8.504], [1.872, 5.429, 5.677], [10.202, 9.527, 9.135], [5.679, 7.827, 7.335], [1.475, 2.353, 11.018], [5.149, 3.364, 6.404], [10.038, 2.383, 6.01], [9.385, 9.998, 7.854], [8.171, 4.303, 7.832], [5.798, 0.552, 6.849], [3.709, 1.881, 9.84], [9.48, 3.697, 8.58], [8.848, 3.365, 5.47], [9.992, 1.574, 12.382], [4.233, 8.568, 7.14], [7.959, 8.582, 10.905], [9.497, 2.953, 10.065], [7.244, 10.468, 6.47], [8.555, 5.945, 5.7], [9.135, 7.288, 6.42], [3.984, 3.439, 11.927], [5.131, 2.27, 9.178], [8.223, 7.359, 7.778], [0.26, 7.228, 6.597], [1.817, 6.752, 6.633], [8.934, 8.699, 5.618], [10.433, 1.816, 10.818], [0.91, 1.324, 24.093], [5.095, 4.864, 20.398], [3.505, 3.074, 23.008], [10.393, 8.305, 20.398], [8.753, 6.574, 22.985], [3.777, 3.118, 20.794], [2.388, 4.823, 22.713], [6.301, 6.585, 20.729], [7.633, 4.825, 22.7], [2.58, 3.214, 18.891], [4.876, 3.078, 24.482], [7.318, 10.068, 24.518], [6.17, 1.322, 24.104], [8.971, 10.062, 20.635], [3.506, 6.576, 23.006], [7.671, 3.123, 19.261], [8.751, 10.074, 22.984], [2.062, 3.072, 24.529], [1.049, 10.065, 20.824], [0.986, 6.563, 20.545], [3.832, 8.467, 18.889], [6.17, 4.824, 24.102], [10.12, 3.074, 24.46], [0.914, 4.822, 24.095], [9.114, 8.128, 18.794], [7.906, 3.082, 15.78], [1.015, 2.936, 20.279], [4.915, 1.33, 22.523], [4.915, 8.324, 22.522], [7.319, 6.574, 24.516], [2.06, 6.574, 24.522], [3.797, 10.102, 20.924], [7.634, 8.323, 22.697], [10.162, 1.327, 22.503], [3.811, 4.884, 18.825], [8.997, 3.055, 20.84], [10.163, 8.328, 22.505], [8.838, 8.088, 14.699], [3.648, 1.275, 18.903], [6.172, 8.322, 24.1], [7.761, 6.541, 19.334], [7.318, 3.075, 24.518], [0.914, 8.325, 24.093], [3.761, 6.595, 20.789], [3.503, 10.077, 23.005], [4.874, 10.077, 24.477], [6.58, 8.189, 18.768], [2.059, 10.075, 24.526], [2.457, 10.068, 19.375], [9.01, 6.57, 20.892], [5.107, 1.358, 20.35], [6.255, 10.096, 20.408], [10.121, 6.575, 24.459], [4.874, 6.576, 24.482], [2.364, 2.966, 16.953], [5.181, 8.339, 20.406], [1.27, 4.87, 18.743], [2.439, 6.573, 18.978], [2.518, 6.798, 16.984], [10.457, 4.765, 20.331], [8.751, 3.075, 22.985], [10.356, 1.231, 20.295], [2.387, 1.326, 22.71], [10.162, 4.822, 22.507], [6.28, 3.105, 20.676], [2.389, 8.328, 22.712], [4.913, 4.829, 22.522], [1.297, 8.42, 18.866], [10.118, 10.08, 24.459], [7.634, 1.324, 22.707], [9.02, 4.803, 18.894], [7.675, 10.168, 18.85], [2.643, 9.809, 10.742], [10.484, 8.687, 16.685], [6.483, 1.439, 18.741], [5.032, 7.505, 16.76], [1.366, 1.868, 14.393], [2.707, 5.117, 15.024], [10.305, 2.308, 16.594], [4.992, 3.831, 15.51], [10.335, 7.462, 12.497], [6.543, 4.895, 18.817], [7.85, 9.809, 14.544], [6.747, 4.188, 14.644], [5.648, 7.86, 12.139], [5.73, 9.063, 14.605], [3.786, 1.556, 15.459], [1.011, 0.779, 18.563], [8.965, 1.47, 18.78], [6.254, 2.8, 13.14]]}, "structure_after_r2SCAN": {"cell_angstrom": [10.5, 10.5, 30.0], "elements": "O O O O O Si Si O O O O O O O Si O O Si O O O Si Si Si Si O O Si O O O Si O Si O O O O O O O Si O O O Si O Si O O Si Si O O Si O Si O O Si Si O O O Si O Si O O Si O Si Hf Hf Hf Hf Hf O O O O Hf O O Hf O Hf Hf Hf O O O O Hf O Hf O O O O O O O O O O O O O O O Hf Hf O Hf O Hf O O O Hf O Hf O O O O Hf O Hf O Hf Hf Hf O O O O O O O O O Hf O Ba O Ba O Ba Ba O Ba O Po Po O O Ba O O O", "tags": "111011110011111000011110100010110000011011011000010000010010110001100001212121212122212122111222111222212211211212212212111122111111212212212211111111111111111111", "positions_angstrom": [[4.589, 6.699, 14.103], [2.063, 7.407, 10.498], [2.236, 4.765, 10.213], [6.349, 4.383, 5.952], [7.015, 8.955, 9.504], [4.83, 8.093, 13.353], [2.703, 6.027, 11.171], [4.277, 6.113, 11.046], [3.03, 7.819, 6.305], [0.044, 4.913, 8.683], [10.43, 0.43, 9.971], [9.727, 0.248, 14.544], [3.398, 8.892, 13.103], [6.29, 5.052, 11.858], [2.643, 10.025, 12.266], [4.617, 9.996, 6.473], [5.6, 1.878, 5.959], [1.66, 4.864, 8.739], [2.139, 3.711, 7.707], [1.87, 5.916, 12.535], [8.064, 9.659, 12.032], [5.636, 3.562, 11.837], [2.442, 8.689, 9.58], [7.954, 4.515, 6.217], [5.96, 6.515, 11.098], [3.749, 8.804, 8.654], [10.024, 2.492, 7.638], [2.183, 3.877, 6.086], [7.626, 10.302, 16.347], [4.959, 3.397, 8.032], [3.316, 1.002, 12.414], [0.299, 0.829, 13.474], [3.728, 3.622, 5.656], [8.817, 10.15, 6.353], [9.662, 0.844, 5.621], [1.021, 2.878, 5.491], [1.15, 9.013, 8.651], [6.045, 2.783, 10.46], [6.187, 6.511, 9.456], [2.187, 6.271, 8.144], [7.718, 7.075, 11.304], [3.07, 2.2, 11.289], [5.723, 0.973, 8.431], [9.479, 8.512, 10.155], [1.095, 10.003, 12.826], [6.803, 7.678, 8.504], [1.872, 5.429, 5.677], [10.202, 9.527, 9.135], [5.679, 7.827, 7.335], [1.482, 2.331, 11.018], [5.149, 3.364, 6.404], [10.038, 2.383, 6.01], [9.385, 9.998, 7.854], [8.171, 4.303, 7.832], [5.798, 0.552, 6.849], [3.711, 1.882, 9.841], [9.48, 3.697, 8.58], [8.848, 3.365, 5.47], [9.933, 1.584, 12.303], [4.233, 8.568, 7.14], [7.913, 8.631, 10.837], [9.498, 2.97, 10.057], [7.244, 10.468, 6.47], [8.555, 5.945, 5.7], [9.135, 7.288, 6.42], [3.985, 3.401, 11.959], [5.137, 2.272, 9.192], [8.223, 7.359, 7.778], [0.26, 7.228, 6.597], [1.817, 6.752, 6.633], [8.934, 8.699, 5.618], [10.436, 1.822, 10.776], [0.55, 1.783, 23.549], [4.786, 5.332, 19.834], [3.145, 3.534, 22.464], [10.043, 8.766, 19.892], [8.393, 7.034, 22.44], [3.449, 3.576, 20.254], [2.028, 5.282, 22.168], [5.954, 7.038, 20.196], [7.273, 5.284, 22.156], [2.219, 3.665, 18.474], [4.516, 3.538, 23.937], [6.958, 10.528, 23.974], [5.81, 1.782, 23.56], [8.63, 10.494, 20.109], [3.146, 7.035, 22.461], [7.342, 3.584, 18.467], [8.391, 10.533, 22.44], [1.702, 3.531, 23.985], [0.696, 10.538, 20.341], [0.625, 7.003, 20.054], [3.513, 8.949, 18.35], [5.81, 5.283, 23.557], [9.76, 3.533, 23.916], [0.554, 5.281, 23.55], [8.815, 8.536, 18.271], [7.552, 3.652, 16.144], [0.665, 3.388, 19.823], [4.555, 1.79, 21.978], [4.555, 8.784, 21.977], [6.959, 7.034, 23.971], [1.7, 7.034, 23.977], [3.47, 10.561, 20.395], [7.274, 8.783, 22.153], [9.802, 1.787, 21.959], [3.47, 5.351, 18.279], [8.63, 3.521, 20.237], [9.803, 8.787, 21.961], [8.519, 8.133, 14.445], [3.341, 1.709, 18.365], [5.812, 8.781, 23.555], [7.443, 7.016, 18.808], [6.958, 3.535, 23.973], [0.554, 8.784, 23.548], [3.411, 7.065, 20.245], [3.143, 10.537, 22.46], [4.514, 10.537, 23.932], [6.26, 8.682, 18.285], [1.699, 10.534, 23.981], [2.106, 10.523, 18.906], [8.664, 7.016, 20.369], [4.809, 1.819, 19.795], [5.931, 10.573, 19.926], [9.761, 7.035, 23.915], [4.514, 7.035, 23.937], [2.031, 3.355, 16.543], [4.847, 8.825, 19.884], [0.926, 5.304, 18.269], [2.068, 7.018, 18.554], [2.084, 7.245, 16.526], [10.063, 5.202, 19.815], [8.391, 3.534, 22.441], [9.983, 1.703, 19.797], [2.027, 1.786, 22.166], [9.802, 5.282, 21.963], [5.944, 3.595, 19.928], [2.029, 8.787, 22.167], [4.553, 5.288, 21.978], [0.988, 8.874, 18.428], [9.758, 10.539, 23.914], [7.274, 1.783, 22.162], [8.675, 5.305, 18.336], [7.341, 10.596, 18.35], [2.629, 9.846, 10.682], [10.347, 8.707, 16.197], [6.114, 1.81, 18.132], [4.754, 7.52, 16.511], [1.318, 1.749, 14.274], [2.475, 5.285, 14.907], [10.061, 2.493, 16.137], [4.738, 4.055, 15.448], [10.223, 7.352, 12.372], [6.166, 5.481, 18.154], [7.633, 9.901, 14.24], [6.46, 4.498, 14.697], [5.588, 7.934, 11.945], [5.599, 9.09, 14.41], [3.662, 1.726, 15.561], [0.709, 1.277, 18.108], [8.624, 1.887, 18.255], [6.256, 2.966, 13.265]]}, "run_times": ["melt and quench of 2 cells with the learned potential PET-MAD, 64 runs (162 atoms): 1,970 to 12,846 s each on 4 vCPUs (AMD EPYC, Intel Xeon).", "r²SCAN relaxation, 128 runs (162 atoms): 371 to 2,532 s each on 16 vCPUs (AMD EPYC, Intel Xeon).", "HSE06 single point, 4 runs (162 atoms): 584 to 1,464 s each on 16 vCPUs (AMD EPYC, Intel Xeon)."]}